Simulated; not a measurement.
{"material": "amorphous SiO₂/largely crystalline HfO₂ with an oxide layer of 75% Sc and 25% Gd", "family": "dipole layers between amorphous silica and largely crystalline hafnia", "design": {"dopant": "Sc", "codopant": "Gd", "share": 25}, "added_cations_1e14_per_cm2": {"Gd": 1.81, "Sc": 5.44}, "method": "Learned potentials made this structure. NEP89 quenched the two films, and PET-MAD relaxed them, and then, with every mass set to 25 u, melted the middle of the stack at 5000 K, held it at 3200 K for 4.5 ps, cooled it to 1400 K in 9 ps and then to 100 K, and relaxed it. r²SCAN in VASP at 420 eV (PAW, Γ point, dipole correction) then relaxed it for up to 12 steps, towards 0.12 eV/Å. Atoms tagged 0 stayed where the potentials put them, and those tagged 2 moved as one body. A threshold shift is the vacuum step of a blank, which is the same stack with a layer of HfO₂, less this stack's. The learned potential is poor for open 4f shells, so it melted Y in place of Gd, and only the DFT relaxation tells the two apart. There Gd is trivalent, with its 4f electrons held in the core, so their levels are left out of the gap. Our DFT code has no PAW file of Eu, Gd or Yb with 4f in the core, so VASP calculated these cells. The undoped ones are our DFT code's.", "check_against_measurements": "This method missed its check: for six elements, differences between mean shifts were 0.32 V off, where 0.25 was allowed and predicting no change gives 0.44. That supports a large change's direction, and not its size. The other quantities are unchecked. Measured with Gd alone, in other stacks: about −0.35 V from a cap of unknown dose, though +0.11 V without the gate's silicon overlayer (Caraveo-Frescas et al., Applied Physics Letters, 2012). Measured with Sc alone, in other stacks: −0.05 V for a whole film of its oxide, with fixed charge taken out (Adachi et al., ECS Transactions 11(4), 157, 2007).", "limits": "There is no silicon channel, gate metal or fixed charge, and the layer was put at the interface by hand. The potentials have no explicit long-range electrostatics. PET-MAD's energies favour large dipoles more than r²SCAN's do, so it probably exaggerates differences between layers. The slab's free faces can set its gap. The melt's height is fixed by an assumed volume for each oxide, which the added thickness mostly repeats.", "note": "This is one small glass. Its step scatters from glass to glass by 0.6 to 1.2 V, depending on the layer, so only the mean of many is a prediction. A state's shares are of its weight inside VASP's PAW spheres, and another division would give other shares.", "zero_of_the_shifts": "The blank only adds HfO₂ to HfO₂, which should shift nothing, yet its vacuum step lies 0.26 ± 0.05 V from that of the stack with no layer, for an unknown cause. So the zero of these shifts is unsure by about that much, and those from the blank were mostly more negative than the measured ones.", "threshold_shift_of_all_cells_V": {"mean": -0.302, "standard_error": 0.073, "cells": 128, "mean_from_the_stack_with_no_layer": -0.037}, "r2SCAN": {"vacuum_step_hafnia_less_silica_eV": -1.49, "slab_gap_eV": 4.193, "highest_filled_state_shares": {"Si": 0.0, "O": 0.89, "Hf": 0.03, "Sc": 0.06, "Gd": 0.02}, "lowest_empty_state_shares": {"Si": 0.0, "O": 0.14, "Hf": 0.85, "Sc": 0.01, "Gd": 0.0}, "threshold_shift_V": -0.531, "largest_force_left_eV_per_angstrom": 0.422, "dopants": {"Gd": {"effective_coordination_number": 5.44, "oxygen_bond_angstrom": 2.285, "share_of_its_oxygens_on_Si": 0.27, "share_of_its_oxygens_on_Hf": 0.64}, "Sc": {"effective_coordination_number": 4.78, "oxygen_bond_angstrom": 2.066, "share_of_its_oxygens_on_Si": 0.27, "share_of_its_oxygens_on_Hf": 0.68}}, "Si_O_Si_bridges": 44, "oxygens_on_one_Si": 8, "O_O_bonds": 0}, "structure_from_the_learned_potentials": {"cell_angstrom": [10.5, 10.5, 29.0], "elements": "Si O O Si O O Si O O O O O O O O O O O Si Si O Si O O O O Si Si O O Si O O Si Si O Si O Si Si O O O O Si Si O O O O O O O Si Si O O O Si Si Si O O Si O O O Si O O O Si O Hf Hf O Hf O O O Hf O O Hf O O O O O O Hf Hf Hf O O O O Hf O Hf Hf O O Hf Hf O O Hf O Hf Hf O Hf O Hf O Hf O O O O O Hf O O Hf O O O Hf O O O O O O O O O O O Hf O Hf O O Sc Gd O O Sc Sc O O Sc O O O Sc O Sc O O Gd", "tags": "11011001011100100110111101100100010001010000011110010010001101101000101011122212211221222112121122221112122112222112111122112212112121122122111211111111111111111111", "positions_angstrom": [[4.366, 10.123, 11.711], [3.161, 6.485, 10.039], [6.627, 9.704, 5.546], [9.976, 0.905, 11.166], [8.019, 6.518, 12.269], [6.718, 4.893, 7.74], [4.509, 2.993, 8.453], [5.883, 2.935, 9.31], [7.6, 8.615, 7.838], [1.829, 2.496, 13.721], [5.747, 5.43, 12.086], [7.302, 9.556, 10.295], [5.556, 5.339, 5.403], [1.045, 4.351, 6.064], [4.212, 9.922, 10.072], [8.348, 3.036, 8.404], [1.243, 9.675, 5.677], [7.57, 4.703, 10.313], [1.738, 6.3, 10.861], [0.204, 8.68, 6.454], [4.08, 8.762, 12.479], [7.388, 10.125, 11.811], [3.335, 0.776, 12.196], [0.987, 7.711, 10.49], [4.457, 6.346, 7.523], [8.486, 0.821, 11.808], [5.168, 4.687, 13.411], [7.862, 9.688, 6.623], [9.864, 2.401, 6.367], [0.885, 4.948, 10.36], [4.021, 10.445, 8.563], [7.293, 3.114, 5.955], [2.915, 6.08, 5.43], [0.869, 3.335, 10.041], [3.371, 5.82, 8.585], [4.822, 3.277, 6.874], [7.117, 3.914, 8.984], [10.218, 10.113, 10.206], [1.555, 5.878, 6.319], [6.977, 5.946, 11.169], [3.652, 4.265, 9.003], [3.831, 10.454, 5.443], [1.917, 5.953, 7.901], [3.85, 1.557, 8.652], [6.113, 4.17, 6.402], [2.025, 1.685, 12.321], [6.615, 7.074, 10.031], [6.648, 7.528, 14.489], [5.887, 0.134, 12.124], [1.891, 1.73, 6.296], [5.171, 9.845, 7.581], [2.031, 2.732, 11.04], [8.015, 0.734, 7.112], [0.844, 2.901, 6.8], [8.036, 7.532, 13.543], [9.223, 9.119, 5.945], [2.683, 10.059, 7.727], [0.941, 3.118, 8.414], [10.462, 8.617, 9.624], [7.594, 8.238, 9.419], [2.395, 0.167, 6.241], [2.036, 6.104, 12.446], [7.955, 9.042, 12.908], [8.362, 2.306, 6.933], [0.664, 0.779, 12.261], [4.749, 7.971, 5.524], [0.517, 7.113, 6.062], [4.431, 6.442, 5.908], [9.103, 7.737, 9.707], [0.293, 8.938, 8.061], [10.098, 2.383, 10.476], [5.069, 9.499, 5.982], [8.196, 9.64, 18.777], [6.451, 2.302, 19.488], [9.282, 0.483, 17.433], [3.703, 9.204, 21.777], [4.821, 7.455, 22.066], [6.186, 0.452, 23.539], [2.28, 7.336, 19.632], [3.702, 5.709, 21.778], [4.818, 0.454, 22.064], [3.089, 2.879, 16.43], [8.326, 9.836, 16.152], [7.484, 9.198, 23.167], [3.703, 2.206, 21.776], [8.581, 2.235, 16.395], [8.954, 5.701, 21.778], [6.23, 2.198, 21.58], [8.628, 0.448, 23.589], [7.528, 7.266, 19.673], [8.975, 3.757, 17.986], [2.236, 9.202, 23.171], [1.063, 5.677, 19.331], [3.379, 3.956, 23.59], [2.644, 9.237, 18.007], [10.257, 3.994, 19.895], [8.628, 3.947, 23.588], [4.818, 3.957, 22.064], [8.633, 7.45, 23.595], [7.481, 2.198, 23.165], [6.519, 9.168, 15.996], [9.231, 7.076, 14.514], [5.514, 2.555, 17.68], [2.233, 2.205, 23.166], [3.734, 7.372, 18.087], [0.937, 3.955, 23.54], [8.955, 9.198, 21.777], [1.113, 9.017, 19.43], [4.978, 7.461, 19.766], [10.072, 7.45, 22.069], [10.068, 3.95, 22.065], [0.984, 9.193, 21.587], [7.484, 5.699, 23.167], [0.283, 0.448, 19.694], [6.446, 9.139, 19.487], [3.385, 7.457, 23.597], [1.189, 2.324, 19.468], [5.466, 9.396, 17.756], [2.964, 1.808, 18.754], [7.595, 4.156, 19.484], [6.232, 9.196, 21.583], [6.191, 7.45, 23.54], [3.676, 3.82, 18.144], [5.044, 3.922, 19.919], [6.187, 3.953, 23.538], [2.233, 5.705, 23.17], [1.535, 7.59, 15.376], [0.98, 2.198, 21.582], [0.973, 4.546, 15.107], [6.176, 5.992, 15.989], [6.231, 5.7, 21.582], [4.679, 7.548, 16.204], [0.981, 5.699, 21.584], [0.33, 2.845, 17.698], [2.307, 4.075, 19.65], [3.379, 0.456, 23.589], [8.953, 2.197, 21.774], [5.122, 5.533, 17.803], [0.942, 7.449, 23.545], [0.938, 0.454, 23.54], [8.28, 1.842, 18.793], [6.342, 5.68, 19.495], [10.284, 7.455, 19.908], [10.069, 0.449, 22.065], [3.18, 9.901, 15.445], [5.933, 0.639, 15.729], [6.708, 2.591, 15.91], [4.064, 0.64, 17.066], [10.496, 8.949, 17.731], [2.576, 5.683, 17.772], [8.917, 7.685, 18.268], [1.244, 2.58, 15.743], [4.256, 5.727, 14.343], [0.505, 0.68, 16.275], [1.457, 9.415, 16.211], [6.279, 4.262, 14.572], [4.113, 3.581, 13.013], [7.492, 4.602, 16.82], [0.142, 6.234, 15.631], [5.549, 0.488, 19.913], [2.449, 4.501, 13.612], [7.29, 7.364, 17.001], [10.064, 5.773, 17.73], [3.465, 7.848, 14.255]]}, "structure_after_r2SCAN": {"cell_angstrom": [10.5, 10.5, 29.0], "elements": "Si O O Si O O Si O O O O O O O O O O O Si Si O Si O O O O Si Si O O Si O O Si Si O Si O Si Si O O O O Si Si O O O O O O O Si Si O O O Si Si Si O O Si O O O Si O O O Si O Hf Hf O Hf O O O Hf O O Hf O O O O O O Hf Hf Hf O O O O Hf O Hf Hf O O Hf Hf O O Hf O Hf Hf O Hf O Hf O Hf O O O O O Hf O O Hf O O O Hf O O O O O O O O O O O Hf O Hf O O Sc Gd O O Sc Sc O O Sc O O O Sc O Sc O O Gd", "tags": "11011001011100100110111101100100010001010000011110010010001101101000101011122212211221222112121122221112122112222112111122112212112121122122111211111111111111111111", "positions_angstrom": [[4.48, 10.447, 11.676], [3.13, 6.535, 10.016], [6.627, 9.704, 5.546], [10.031, 1.03, 11.066], [7.844, 6.584, 12.24], [6.718, 4.893, 7.74], [4.509, 2.993, 8.453], [5.884, 2.939, 9.316], [7.6, 8.615, 7.838], [1.515, 2.693, 13.428], [5.508, 5.548, 11.758], [7.254, 9.749, 10.154], [5.556, 5.339, 5.403], [1.045, 4.351, 6.064], [4.212, 9.991, 10.107], [8.348, 3.036, 8.404], [1.243, 9.675, 5.677], [7.552, 4.776, 10.278], [1.678, 6.403, 10.793], [0.204, 8.68, 6.454], [4.383, 9.199, 12.655], [7.397, 10.362, 11.645], [3.432, 1.064, 12.137], [0.993, 7.867, 10.47], [4.457, 6.346, 7.523], [8.575, 0.952, 11.754], [4.88, 4.953, 13.114], [7.862, 9.688, 6.623], [9.864, 2.401, 6.367], [0.841, 5.059, 10.305], [4.021, 10.445, 8.563], [7.293, 3.114, 5.955], [2.915, 6.08, 5.43], [0.868, 3.45, 9.994], [3.371, 5.82, 8.585], [4.822, 3.277, 6.874], [7.117, 3.914, 8.984], [10.17, 10.292, 10.023], [1.555, 5.878, 6.319], [6.885, 6.031, 11.06], [3.652, 4.265, 9.003], [3.831, 10.454, 5.443], [1.917, 5.953, 7.901], [3.85, 1.557, 8.652], [6.113, 4.17, 6.402], [2.03, 1.828, 12.163], [6.579, 7.195, 9.96], [6.226, 7.754, 14.08], [5.975, 0.555, 11.905], [1.891, 1.73, 6.296], [5.171, 9.845, 7.581], [2.074, 2.796, 10.849], [8.015, 0.734, 7.112], [0.844, 2.901, 6.8], [7.726, 7.728, 13.398], [9.223, 9.119, 5.945], [2.683, 10.059, 7.727], [0.941, 3.118, 8.414], [10.428, 8.737, 9.614], [7.568, 8.354, 9.415], [2.395, 0.167, 6.241], [1.925, 6.318, 12.385], [7.817, 9.195, 12.694], [8.362, 2.306, 6.933], [0.804, 0.728, 12.037], [4.749, 7.971, 5.524], [0.517, 7.113, 6.062], [4.431, 6.442, 5.908], [9.066, 7.887, 9.816], [0.293, 8.938, 8.061], [10.091, 2.567, 10.523], [5.069, 9.499, 5.982], [7.502, 10.001, 18.169], [5.663, 2.659, 18.82], [8.501, 0.856, 16.841], [2.996, 9.604, 21.07], [4.114, 7.856, 21.359], [5.479, 0.853, 22.832], [1.567, 7.769, 18.956], [2.995, 6.109, 21.071], [4.111, 0.855, 21.356], [2.334, 3.681, 15.699], [7.435, 10.382, 15.533], [6.777, 9.598, 22.46], [2.996, 2.607, 21.069], [7.837, 2.824, 15.857], [8.247, 6.102, 21.071], [5.523, 2.599, 20.873], [7.921, 0.849, 22.882], [6.844, 7.604, 19.054], [8.215, 4.154, 17.548], [1.529, 9.603, 22.464], [0.347, 6.113, 18.724], [2.672, 4.356, 22.883], [1.887, 9.683, 17.338], [9.554, 4.356, 19.251], [7.921, 4.347, 22.881], [4.111, 4.357, 21.357], [7.926, 7.85, 22.888], [6.774, 2.598, 22.458], [5.667, 9.592, 15.258], [8.787, 7.455, 14.566], [4.777, 2.973, 16.968], [1.526, 2.605, 22.459], [2.944, 7.792, 17.415], [0.23, 4.355, 22.833], [8.248, 9.598, 21.07], [0.364, 9.438, 18.734], [4.269, 7.871, 19.029], [9.365, 7.85, 21.362], [9.361, 4.35, 21.358], [0.277, 9.594, 20.88], [6.776, 6.099, 22.46], [-0.425, 0.868, 18.983], [5.714, 9.464, 18.746], [2.678, 7.857, 22.89], [0.497, 2.744, 18.805], [4.723, 9.957, 17.054], [2.206, 2.303, 17.939], [6.88, 4.404, 19.101], [5.525, 9.596, 20.876], [5.484, 7.85, 22.833], [2.946, 4.303, 17.498], [4.325, 4.311, 19.21], [5.48, 4.353, 22.831], [1.526, 6.105, 22.463], [1.076, 7.898, 14.964], [0.273, 2.599, 20.875], [0.233, 4.792, 14.431], [5.489, 6.457, 15.538], [5.524, 6.1, 20.875], [3.985, 8.039, 15.572], [0.274, 6.099, 20.877], [-0.432, 3.228, 17.102], [1.592, 4.51, 18.99], [2.672, 0.856, 22.882], [8.246, 2.598, 21.067], [4.23, 6.006, 17.185], [0.235, 7.85, 22.838], [0.23, 0.855, 22.832], [7.48, 2.178, 18.154], [5.722, 6.001, 18.731], [9.584, 7.872, 19.233], [9.362, 0.849, 21.358], [2.348, 10.365, 14.755], [5.075, 1.031, 14.935], [5.967, 2.783, 15.251], [3.28, 1.014, 16.383], [9.734, 9.348, 17.052], [1.686, 6.137, 17.054], [8.178, 8.046, 17.573], [0.376, 2.927, 15.196], [3.968, 6.034, 14.016], [-0.354, 1.059, 15.618], [0.67, 9.796, 15.499], [5.999, 4.683, 14.3], [3.891, 3.738, 12.918], [6.692, 5.42, 16.87], [-0.189, 6.447, 15.366], [4.782, 0.854, 19.239], [2.217, 4.603, 13.712], [6.347, 8.029, 16.588], [9.364, 6.096, 17.233], [2.838, 8.092, 13.636]]}, "run_times": ["melt and quench of 2 cells with the learned potential PET-MAD, 64 runs (164 atoms): 2,049 to 6,253 s each on 4 vCPUs (AMD EPYC, Intel Xeon).", "r²SCAN relaxation in VASP, 128 runs (164 atoms): 1,185 to 4,456 s each on 16 vCPUs (AMD EPYC, Intel Xeon).", "HSE06 single point in VASP, 4 runs (164 atoms): 1,251 to 1,996 s each on 16 vCPUs (AMD EPYC, Intel Xeon)."]}